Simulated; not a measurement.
{"formula": "V3Mo8", "space_group": "C2/m", "property": "Bader charges", "method": {"name": "r²SCAN, with Bader's analysis of the density", "program": "our DFT code", "known_error": "In our tests on over 100 crystals, our DFT code's and VASP's mean charges of an element differed by 0.01 e in the median, and by about 0.3 e at most, in perchlorates, where our DFT code's match a calculation with all the electrons."}, "notes": ["Sites are numbered by element in the order of the structure's list, and are given only where an element's atoms differ by 0.05 e or more.", "A Bader charge is not an oxidation state: in a salt it's usually smaller, and in an alloy it also counts how the atoms share the space.", "Our own script averages the atoms' charges, and gives any maximum of the density on a bond between two like atoms of a non-metal or metalloid to those atoms.", "Electrons between the atoms, as in an electride, count as an atom's unless the density has a maximum there."], "structure": {"cell": {"a": 9.805, "b": 3.105, "c": 11.178, "beta": 105.15}, "sites": [["V", "2a", 0, 0, 0], ["V", "4i", 0.0902, 0, 0.6352], ["Mo", "4i", 0.1816, 0, 0.2734], ["Mo", "4i", 0.2731, 0, 0.909], ["Mo", "4i", 0.3646, 0, 0.5445], ["Mo", "4i", 0.4544, 0, 0.1821]], "relaxed_in": "r²SCAN", "starting_structure": "a calculated one from the Alexandria database"}, "values": {"mean_charges_e": {"V": 0.71, "Mo": -0.27}, "charges_of_unlike_sites_e": {"Mo1": -0.2, "Mo2": -0.22, "Mo3": -0.35, "Mo4": -0.3}, "mean_basin_volumes_Å3": {"V": 10.8, "Mo": 16.5}}, "ground_state": {"method": "r²SCAN", "program": "our DFT code", "energy_above_hull_meV_per_atom": 3, "magnetic_order": "none"}, "run_times": {"this_property": ["Our DFT code, r²SCAN single point with Bader charges (11 atoms, 576 k-points): 23 s on 16 vCPUs (AMD EPYC)."]}}